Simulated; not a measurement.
{"formula": "La2ON", "space_group": "R-3m", "property": "plasma frequency and Fermi velocity", "method": {"name": "r²SCAN", "program": "The DFT code and BoltzTraP2 26.3.1", "known_error": "In our tests on 28 metals, its plasma frequencies missed the measured ones by 13% in the median and were mostly too high, most of all in the magnets Fe and FeSn, at 1.7 and 2.6 times the measured."}, "notes": ["BoltzTraP2 interpolated the bands from 728 irreducible k-points. The sums over the Fermi surface are at 300 K, without spin–orbit coupling. The plasma frequency is Drude's, unscreened. All electrons are taken to have one mean free path λ, which isn't calculated. Correlations that make electrons heavier are left out."], "values": {"plasma_frequency_eV": 5.08, "rms_fermi_velocity_1e5_m_per_s": 7.75, "resistivity_times_mean_free_path_1e-16_ohm_m2": 15.2, "lowest_plasma_frequency_eV": 5.0, "highest_plasma_frequency_eV": 5.25, "resistivity_times_mean_free_path_along_best_axis_1e-16_ohm_m2": 14.0, "resistivity_times_mean_free_path_along_worst_axis_1e-16_ohm_m2": 15.8}, "structure": {"cell": {"a": 3.691, "c": 18.078}, "sites": [["La", "6c", 0, 0, 0.2482], ["O", "3a", 0, 0, 0], ["N", "3b", 0, 0, 0.5]], "relaxed_in": "r²SCAN", "starting_structure": "a calculated one from the Alexandria database"}, "ground_state": {"method": "r²SCAN", "program": "dft", "energy_above_hull_meV_per_atom": 0, "magnetic_order": "none"}, "notes_on_the_results": {"notes": ["The plasma frequency is 5.00 eV in the ab plane and 5.25 along c, with a root mean square of 5.08. On their own k-mesh, these sums have 0.29 states per eV and atom at the Fermi level.", "The resistivity times λ is 15.8 × 10⁻¹⁶ Ω m² in the ab plane and 14.0 along c, with a harmonic mean of 15.2."]}, "run_times": {"this_property": ["r²SCAN single point with band energies, 5 runs (4 atoms, 784 k-points): from 8 s (bands at 132 k-points) to 22 s (bands at 728 k-points) on 4 vCPUs (AMD EPYC), summing to 65 s.", "BoltzTraP2, band interpolation and Boltzmann transport, 3 runs (4 atoms, 2 bands): from 8 s (290 irreducible k-points) to 12 s (728 irreducible k-points) on 4 vCPUs (AMD EPYC), summing to 29 s.", "Together these used 6.3 vCPU-minutes."]}}